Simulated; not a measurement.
{"formula": "BaCaGa", "space_group": "P4/nmm", "property": "relaxed structure and formation energy", "method": {"name": "r²SCAN", "program": "dft", "known_error": "On alloys and other crystals with few anions or none in our tests, it missed measured formation enthalpies by 0.05 eV per atom and volumes by 1.5% on average. Its competing phases and elements may have used any of our builds. Put on one zero, their energies agreed within 0.13 meV per atom in nine of ten, but about one magnetic run in fifty ended in another state."}, "notes": ["A learned potential took the relaxation's first steps, and DFT finished it. No distortion of lower symmetry was looked for, except any that an order of spins or orbitals brings, so the crystal may be unstable against one.", "The hull is built from a list of measured and predicted phases of these elements, in the same method. Most of those were relaxed by a learned potential and then loosely by DFT, which in a few left the potential's cell as it was.", "The states at the Fermi level are averaged over about 0.1 eV.", "The formation energy is relative to bcc Ba, fcc Ca and α-Ga.", "Our list of phases has no other structure of this formula, so none was compared."], "caution": "Some of these results are doubtful; see the notes after them.", "structure": {"origin_choice": 2, "cell": {"a": 5.141, "c": 8.324}, "sites": [["Ba", "2c", 0.25, 0.25, 0.3666], ["Ca", "2a", 0.75, 0.25, 0], ["Ga", "2c", 0.25, 0.25, 0.7782]], "relaxed_in": "r²SCAN", "before_relaxation": {"source": "a calculated one from the Alexandria database", "space_group": "P4/nmm", "origin_choice": 2, "cell": {"a": 5.166, "c": 8.285}, "sites": [["Ba", "2c", 0.25, 0.25, 0.3667], ["Ca", "2a", 0.75, 0.25, 0], ["Ga", "2c", 0.25, 0.25, 0.7766]]}}, "values": {"formation_energy_eV_per_atom": -0.34, "energy_above_hull_meV_per_atom": 31, "cohesive_energy_eV_per_atom": 2.66, "band_gap_eV": 0.0, "states_at_fermi_level_per_eV_per_atom": 1.05, "unenhanced_sommerfeld_coefficient_mJ_per_K2_per_mol_of_atoms": 2.47, "density_g_per_cm3": 3.73, "volume_Å3_per_atom": 36.66, "magnetic_order": "ferromagnetic", "kind_of_order_is_decided_in_this_method": true, "net_moment_μB_per_formula_unit": 0.92, "dimensions_of_bonding": 3, "is_polar": false, "nearest_neighbours_Å": {"Ca–Ga": 3.16, "Ba–Ga": 3.43}, "neighbours": {"Ba": "5 Ga (1 at 3.43 and 4 at 3.83 Å), 4 Ca at 3.99 Å and 4 Ba at 4.26 Å", "Ca": "4 Ga at 3.16 Å, 4 Ca at 3.64 Å and 4 Ba at 3.99 Å [distorted cuboctahedron]", "Ga": "4 Ca at 3.16 Å and 5 Ba (1 at 3.43 and 4 at 3.83 Å)"}, "energy_above_that_mixture_meV_per_atom": 31}, "notes_on_the_results": {"notes": ["DFT often gives a metal weak moments that the real one lacks, so this one's may not be real."]}, "run_times": {"relaxation_and_ground_state": ["The learned potential PET-MAD, first guess at the structure, which DFT may not use (6 atoms): 14 s on 4 vCPUs (AMD EPYC).", "r²SCAN single point, 7 runs: from 9 s (6 atoms, 192 k-points, light settings) to 36 s (6 atoms, 192 k-points, spin-polarised, light settings) on 4 vCPUs (Intel Xeon), summing to 2.6 min.", "r²SCAN single point, 2 runs (12 atoms, 96 k-points, spin-polarised, light settings): 10 to 28 s each on 16 vCPUs.", "r²SCAN relaxation, 4 runs (spin-polarised): from 10 s (6 atoms, 392 k-points, 4 steps) to 29 s (12 atoms, 196 k-points, 6 steps) on 16 vCPUs, summing to 72 s.", "r²SCAN single point with band energies (6 atoms, 392 k-points, bands at 123 k-points, spin-polarised): 29 s on 16 vCPUs (Intel Xeon).", "Together these used 48 vCPU-minutes."]}}